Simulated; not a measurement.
{"formula": "Fr2NaCoH6", "space_group": "P-3m1", "property": "band gap under pressure", "method": {"name": "r²SCAN, from cells of slightly less and more volume with the shape and atoms relaxed, at 0 K", "program": "dft", "known_error": "In our tests of r²SCAN on nine mostly stiff crystals without moments, the gap's dE/d ln V was on average 1.0 eV from the measured one and its dE/dP 7 meV per GPa, though a soft crystal's error per GPa can be many times that."}, "notes": ["The slopes leave out spin–orbit coupling, which can change them.", "The remaining notes are on the crystal's structure and ground state.", "Nearly all the compounds of Fr from which the hull is built are copies of like elements' compounds, so a missing competing phase is likelier than usual.", "The gap in r²SCAN is typically 20 to 30% too narrow, by our tests."], "caution": "Some of these results are doubtful; see the notes after them.", "values": {"gap_slope_with_pressure_meV_per_GPa": null, "gap_slope_with_log_volume_eV": null, "least_direct_gap_slope_with_log_volume_eV": -4.77, "hydrostatic_bulk_modulus_GPa": 13.2}, "structure": {"cell": {"a": 6.308, "c": 5.397}, "sites": [["Fr", "2d", "1/3", "2/3", 0.2793], ["Na", "1a", 0, 0, 0], ["Co", "1b", 0, 0, 0.5], ["H", "6i", 0.1189, 0.8811, 0.6624]], "relaxed_in": "r²SCAN", "starting_structure": "a guess, made by putting other elements into another crystal's structure, with its cell estimated from like compounds, by learned potentials and a fit to DFT's volumes"}, "ground_state": {"method": "r²SCAN", "program": "dft", "energy_above_hull_meV_per_atom": 0, "band_gap_eV": 2.26, "band_gap_with_spin_orbit_eV": 2.22, "magnetic_order": "none"}, "notes_on_the_results": {"notes": ["With 2% less and more volume (steps of 0.02 in ln V), and the shape and atoms relaxed, the pressure changes by +0.28 and −0.24 GPa, which is a bulk modulus of 13.2 GPa. Each 1% of volume changes a by 0.36% and c by 0.29%.", "The r²SCAN gap changes by +68 meV when squeezed and by −94 meV when stretched. Those make no single slope, as the bottom of the conduction bands moves to another k-point when squeezed. The squeezed side alone gives a dE/d ln V of −3.41 eV and the stretched side −4.69, and neither counts as a result.", "The least direct gap changes by +96 meV when squeezed and by −95 meV when stretched, so its dE/d ln V is −4.77 eV and its dE/dP is 362.3 meV per GPa."]}, "run_times": {"this_property": ["r²SCAN relaxation in a fixed cell, 5 runs (10 atoms, 243 k-points): from 9 s (2 steps) to 17 s (3 steps) on 16 vCPUs (Intel Xeon), summing to 60 s.", "r²SCAN single point with band energies, 3 runs (10 atoms, bands at 51 k-points): from 12 s (80 k-points) to 13 s (60 k-points) on 4 vCPUs (Intel Xeon), summing to 37 s.", "Together these used 18 vCPU-minutes."]}}